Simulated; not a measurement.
{"series": "Loss of an alkene from X in Zr(NMe2)3X, in the gas", "what_changes": "the ligand X", "about": "These values are gathered from the members' own records, and the series may have further members that aren't given here. A pair of members is compared in the methods that have both. The methods disagree on it if two put it in opposite orders, each by more than any stated margin, and it's otherwise too close to tell if one is within that margin. Signs are counted likewise. A percentage is null where the mean size is within the margin. Agreement between methods doesn't show that they're right.", "quantities": [{"quantity": "the reaction's enthalpy at 298 K, in kJ/mol", "methods_and_checks": ["Single points, in Gaussian bases, on PBE0-D3(BJ) structures, with shared vibrational and spin–orbit terms. CCSD(T) is in a triple-zeta basis, with MP2's correction to quadruple zeta. A member may never have been made. The check that follows covers only the members that are marked as within it. On 16 measured enthalpies of reductive elimination (of H2, CH4, SiH4 or a halogen, mostly from groups 13 and 14), ωB97M-V is off by a mean of 11 kJ/mol (3.7%), and passes the marks that were set beforehand."], "members": [{"member": "Zr(NHEt)(NMe2)3 (X = NHEt, ethylamido)", "ωB97M-V": 65.6, "PBE0-D3(BJ)": 82.0, "r²SCAN-D4": 71.9, "ωB97M(2)": 68.6, "CCSD(T)": 64.3}, {"member": "Zr(NHiPr)(NMe2)3 (X = NHiPr, isopropylamido)", "ωB97M-V": 69.5, "PBE0-D3(BJ)": 80.6, "r²SCAN-D4": 71.7, "ωB97M(2)": 72.7, "CCSD(T)": 70.0}, {"member": "Zr(NHtBu)(NMe2)3 (X = NHtBu, tert-butylamido)", "ωB97M-V": 69.9, "PBE0-D3(BJ)": 76.6, "r²SCAN-D4": 69.1, "ωB97M(2)": 73.9, "CCSD(T)": 72.4}, {"member": "Zr(NMe2)3(NEtMe) (X = NEtMe, ethylmethylamido)", "ωB97M-V": 87.6, "PBE0-D3(BJ)": 101.2, "r²SCAN-D4": 93.3, "ωB97M(2)": 90.8, "CCSD(T)": 86.3}, {"member": "Zr(NMe2)3(NEt2) (X = NEt2, diethylamido)", "ωB97M-V": 82.9, "PBE0-D3(BJ)": 95.9, "r²SCAN-D4": 87.5, "ωB97M(2)": 85.8, "CCSD(T)": 81.4}, {"member": "Zr(NMe2)3(NiPr2) (X = NiPr2, diisopropylamido)", "ωB97M-V": 73.8, "PBE0-D3(BJ)": 82.7, "r²SCAN-D4": 73.7, "ωB97M(2)": 77.7}, {"member": "Zr(NMe2)3(OEt) (X = OEt, ethoxo)", "ωB97M-V": 62.1, "PBE0-D3(BJ)": 77.4, "r²SCAN-D4": 70.1, "ωB97M(2)": 65.0, "CCSD(T)": 60.1}, {"member": "Zr(NMe2)3(OiPr) (X = OiPr, isopropoxo)", "ωB97M-V": 69.1, "PBE0-D3(BJ)": 80.0, "r²SCAN-D4": 74.3, "ωB97M(2)": 72.8, "CCSD(T)": 69.5}, {"member": "Zr(NMe2)3(OtBu) (X = OtBu, tert-butoxo)", "ωB97M-V": 73.4, "PBE0-D3(BJ)": 79.8, "r²SCAN-D4": 75.7, "ωB97M(2)": 77.7, "CCSD(T)": 75.6}, {"member": "Zr(NMe2)3(StBu) (X = StBu, tert-butanethiolato)", "ωB97M-V": 63.7, "PBE0-D3(BJ)": 72.1, "r²SCAN-D4": 62.6, "ωB97M(2)": 67.5, "CCSD(T)": 66.1}], "agreement": {"margin": 4.0, "all methods": {"on_each_member's_sign": {"agree": 10, "disagree": 0}, "on_each_pair's_order": {"agree": 20, "disagree": 2, "too_close_to_tell": 23}}, "PBE0-D3(BJ) against ωB97M-V": {"on_each_member's_sign": {"agree": 10, "disagree": 0}, "on_each_pair's_order": {"agree": 23, "disagree": 1, "too_close_to_tell": 21}, "mean_difference": 11.1, "mean_absolute_difference_as_percent_of_the_mean_size": 15.4, "mean_absolute_difference_in_changes_between_members_as_percent_of_their_mean_size": 45.1}, "r²SCAN-D4 against ωB97M-V": {"on_each_member's_sign": {"agree": 10, "disagree": 0}, "on_each_pair's_order": {"agree": 24, "disagree": 0, "too_close_to_tell": 21}, "mean_difference": 3.23, "mean_absolute_difference_as_percent_of_the_mean_size": 5.1, "mean_absolute_difference_in_changes_between_members_as_percent_of_their_mean_size": 41.1}, "ωB97M(2) against ωB97M-V": {"on_each_member's_sign": {"agree": 10, "disagree": 0}, "on_each_pair's_order": {"agree": 33, "disagree": 0, "too_close_to_tell": 12}, "mean_difference": 3.49, "mean_absolute_difference_as_percent_of_the_mean_size": 4.9, "mean_absolute_difference_in_changes_between_members_as_percent_of_their_mean_size": 6.5}, "CCSD(T) against ωB97M-V": {"on_each_member's_sign": {"agree": 9, "disagree": 0}, "on_each_pair's_order": {"agree": 24, "disagree": 0, "too_close_to_tell": 12}, "mean_difference": 0.211, "mean_absolute_difference_as_percent_of_the_mean_size": 2.2, "mean_absolute_difference_in_changes_between_members_as_percent_of_their_mean_size": 21.9}}}, {"quantity": "the saddle point's enthalpy over the separate reactants at 298 K, in kJ/mol", "methods_and_checks": ["Single points, in Gaussian bases, on PBE0-D3(BJ) structures, with shared vibrational and spin–orbit terms. CCSD(T) is in a triple-zeta basis, with MP2's correction to quadruple zeta. A member may never have been made. The check that follows covers only the members that are marked as within it. A check on 9 measured activation energies (of β-hydride elimination from alkyls of B, Al and Ga, and of the decay of SiH4, Si2H6 and GeH4) missed its marks, as only 5 gave a saddle in PBE0. With ωB97M-V added for such saddles, 9 of the same cases give one, and ωB97M-V is off by a mean of 10 kJ/mol (6.3%), and most on Si2H6, whose saddle lies under its products. Its changes between like molecules are 83% off, and too few are clear for a verdict."], "members": [{"member": "Zr(NHEt)(NMe2)3 (X = NHEt, ethylamido)", "ωB97M-V": 270.8, "PBE0-D3(BJ)": 262.7, "r²SCAN-D4": 258.1, "ωB97M(2)": 272.2, "CCSD(T)": 269.7}, {"member": "Zr(NHiPr)(NMe2)3 (X = NHiPr, isopropylamido)", "ωB97M-V": 281.0, "PBE0-D3(BJ)": 271.5, "r²SCAN-D4": 266.5, "ωB97M(2)": 281.9, "CCSD(T)": 279.7}, {"member": "Zr(NHtBu)(NMe2)3 (X = NHtBu, tert-butylamido)", "ωB97M-V": 280.2, "PBE0-D3(BJ)": 272.3, "r²SCAN-D4": 269.0, "ωB97M(2)": 282.5, "CCSD(T)": 280.5}, {"member": "Zr(NMe2)3(NEtMe) (X = NEtMe, ethylmethylamido)", "ωB97M-V": 274.0, "PBE0-D3(BJ)": 266.7, "r²SCAN-D4": 262.3, "ωB97M(2)": 274.6, "CCSD(T)": 272.0}, {"member": "Zr(NMe2)3(NEt2) (X = NEt2, diethylamido)", "ωB97M-V": 270.3, "PBE0-D3(BJ)": 263.7, "r²SCAN-D4": 260.3, "ωB97M(2)": 272.1, "CCSD(T)": 269.7}, {"member": "Zr(NMe2)3(NiPr2) (X = NiPr2, diisopropylamido)", "ωB97M-V": 275.9, "PBE0-D3(BJ)": 267.6, "r²SCAN-D4": 264.9, "ωB97M(2)": 277.4}, {"member": "Zr(NMe2)3(OEt) (X = OEt, ethoxo)", "ωB97M-V": 276.8, "PBE0-D3(BJ)": 272.4, "r²SCAN-D4": 259.5, "ωB97M(2)": 277.1, "CCSD(T)": 278.5}, {"member": "Zr(NMe2)3(OiPr) (X = OiPr, isopropoxo)", "ωB97M-V": 269.8, "PBE0-D3(BJ)": 262.9, "r²SCAN-D4": 247.0, "ωB97M(2)": 269.1, "CCSD(T)": 274.1}, {"member": "Zr(NMe2)3(OtBu) (X = OtBu, tert-butoxo)", "ωB97M-V": 257.5, "PBE0-D3(BJ)": 249.2, "r²SCAN-D4": 233.1, "ωB97M(2)": 257.6, "CCSD(T)": 264.9}, {"member": "Zr(NMe2)3(StBu) (X = StBu, tert-butanethiolato)", "note": "PBE0-D3(BJ) gave no saddle here that could be followed down to both sides, so for this barrier the structures and vibrations of the saddle and the reactants are ωB97M-V's.", "ωB97M-V": 226.0, "PBE0-D3(BJ)": 215.7, "r²SCAN-D4": 199.5, "ωB97M(2)": 234.5, "CCSD(T)": 238.2}], "agreement": {"margin": 4.0, "all methods": {"on_each_member's_sign": {"agree": 10, "disagree": 0}, "on_each_pair's_order": {"agree": 29, "disagree": 3, "too_close_to_tell": 13}}, "PBE0-D3(BJ) against ωB97M-V": {"on_each_member's_sign": {"agree": 10, "disagree": 0}, "on_each_pair's_order": {"agree": 31, "disagree": 0, "too_close_to_tell": 14}, "mean_difference": -7.76, "mean_absolute_difference_as_percent_of_the_mean_size": 2.9, "mean_absolute_difference_in_changes_between_members_as_percent_of_their_mean_size": 11.8}, "r²SCAN-D4 against ωB97M-V": {"on_each_member's_sign": {"agree": 10, "disagree": 0}, "on_each_pair's_order": {"agree": 32, "disagree": 0, "too_close_to_tell": 13}, "mean_difference": -16.2, "mean_absolute_difference_as_percent_of_the_mean_size": 6.0, "mean_absolute_difference_in_changes_between_members_as_percent_of_their_mean_size": 45.0}, "ωB97M(2) against ωB97M-V": {"on_each_member's_sign": {"agree": 10, "disagree": 0}, "on_each_pair's_order": {"agree": 35, "disagree": 0, "too_close_to_tell": 10}, "mean_difference": 1.67, "mean_absolute_difference_as_percent_of_the_mean_size": 0.7, "mean_absolute_difference_in_changes_between_members_as_percent_of_their_mean_size": 15.4}, "CCSD(T) against ωB97M-V": {"on_each_member's_sign": {"agree": 9, "disagree": 0}, "on_each_pair's_order": {"agree": 26, "disagree": 0, "too_close_to_tell": 10}, "mean_difference": 2.32, "mean_absolute_difference_as_percent_of_the_mean_size": 1.3, "mean_absolute_difference_in_changes_between_members_as_percent_of_their_mean_size": 31.4}}}]}